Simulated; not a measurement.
{"formula": "AgSc(SO4)2", "space_group": "C2/m", "property": "surface energy and band edges", "of": {"face": "(0 0 1)", "termination": "half a plane of Ag, with O at 0.68 Å beneath it as cut"}, "method": {"name": "r²SCAN on a slab, with HSE06 for the band edges that are marked so", "program": "dft", "known_error": "In our tests on ten faces, ionisation energies were on average 0.4 eV off in HSE06 and 0.8 in r²SCAN, and up to 1.1 and 1.7 too low (MgO), and seven faces' affinities 0.3 and 0.4 eV off on average, and up to 0.9 and 1.2; the surface energy is untested."}, "notes": ["The band edges are the crystal's own, and leave out the face's states in the gap.", "The cut leaves half of one plane on each side, and a face that ends in a whole plane can have very different values.", "The cut breaks 4.5 Ag–O (2.33 Å) bonds per nm², besides 8.9 Ag–O (2.70 Å) contacts, for the two new faces together.", "The slab is bare and stoichiometric. A learned potential (PET-OMat) chose its cut and starting positions, from which r²SCAN relaxed it, with its middle held. A reconstruction may have been missed.", "The remaining notes are on the crystal's structure and ground state.", "r²SCAN puts Cu's and Ag's filled d levels too high, so such a compound's gap is typically 0.8 to 1.5 eV too narrow, and can close."], "structure": {"cell": {"a": 8.398, "b": 5.345, "c": 7.347, "beta": 92.75}, "sites": [["Ag", "2a", 0, 0, 0], ["Sc", "2c", 0, 0, 0.5], ["S", "4i", 0.3458, 0, 0.2738], ["O", "4i", 0.2309, 0, 0.4206], ["O", "4i", 0.2692, 0, 0.0933], ["O", "8j", 0.0507, 0.2745, 0.7004]], "relaxed_in": "r²SCAN", "starting_structure": "a calculated one from the Alexandria database", "slab": {"atoms": 72, "thickness_A": 22.0, "surface_cell": {"a": 4.98, "b": 9.05, "gamma": 85.2}}}, "values": {"surface_energy_J_per_m2": 0.3, "ionisation_energy_eV": 6.15, "electron_affinity_eV": 2.52, "ionisation_energy_hse06_eV": 7.11, "electron_affinity_hse06_eV": 1.86, "gap_at_face_eV": 3.31, "empty_surface_states_below_conduction_bottom_eV": 0.31, "tensile_surface_stress_averaged_over_directions_N_per_m": -0.1, "outer_atoms_move_out_from_slab_middle_A": {"Ag": -0.31}}, "ground_state": {"method": "r²SCAN", "program": "dft", "energy_above_hull_meV_per_atom": 15, "magnetic_order": "none"}, "run_times": {"this_property": ["The learned potential PET-OMat, first guess at the structure, which DFT may not use (12 atoms): 9 s on 4 vCPUs (AMD EPYC).", "The learned potential PET-OMat, screening and relaxations of candidate slabs, 3 runs (at most 128 atoms): from 2.1 min (1 face) to 13 min (13 faces) on 16 vCPUs, summing to 19 min.", "r²SCAN relaxation in a fixed cell, 6 runs (cell with vacuum): from 30 s (36 atoms, 12 k-points, 9 steps) to 45 s (72 atoms, 8 k-points, 9 steps) on 16 vCPUs (AMD EPYC), summing to 3.9 min.", "r²SCAN single point, 9 runs: from 6 s (24 atoms, 60 k-points) to 42 s (72 atoms, 15 k-points, cell with vacuum) on 16 vCPUs, summing to 3.0 min.", "r²SCAN single point, 3 runs: from 9 s (12 atoms, 72 k-points) to 27 s (36 atoms, 6 k-points, cell with vacuum) on 4 vCPUs, summing to 49 s.", "r²SCAN single point with band energies, 3 runs (cell with vacuum): from 42 s (72 atoms, 8 k-points, bands at 18 k-points) to 56 s (60 atoms, 15 k-points, bands at 29 k-points) on 16 vCPUs, summing to 2.5 min.", "r²SCAN single point with band energies, 2 runs (12 atoms, bands at 1 k-point): 5 s (36 k-points) and 7 s (48 k-points) on 4 vCPUs.", "HSE06 single point with band energies (12 atoms, 36 k-points, bands at 6 k-points): 13 s on 16 vCPUs (AMD EPYC).", "HSE06 single point, 3 runs (6 k-points, cell with vacuum): from 35 s (36 atoms) to 82 s (48 atoms) on 16 vCPUs, summing to 3.1 min.", "Together these used 8.6 vCPU-hours.", "These runs were for 3 cuts of its faces together."]}}